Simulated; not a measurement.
{"formula": "Cs2AgU2S6", "space_group": "C2/m", "property": "effective masses", "method": {"name": "r²SCAN+rVV10 without spin–orbit coupling or phonons, as the bare bands' conductivity masses, averaged over each edge's carriers at 300 K", "program": "The DFT code and BoltzTraP2 26.3.1"}, "notes": ["A carrier's mass is the harmonic mean over directions.", "The distance to the next band is the least at one k-point, among the states within 0.1 eV of the edge.", "The masses are averaged over magnetic domains.", "A density-of-states mass is that of one band with both spins which would hold as many carriers.", "The moments are held in their order, which a real crystal may have lost at 300 K. Another order, even of nearly the same energy, can halve or double a heavy mass.", "Values are capped at 50 mₑ. A heavier mass is only rough, and the interpolation's noise can make it far too light.", "In reality an actinide's 5f bands are much changed by spin–orbit coupling and by correlation, which are left out, so the figures for any edge that is made of them are only a rough guide.", "Coordinates of k are in the reciprocal axes of the conventional cell.", "The remaining notes are on the crystal's structure and ground state.", "A partly filled 5f shell has several states in r²SCAN, and a calculation can end in one that is up to 0.1 eV per atom above the lowest, with another gap and another ranking of the magnetic orders.", "The ground state's moments on uranium are the spins alone, without the orbital moments that spin–orbit coupling brings. The real moments on uranium, and their order, may be quite different, or they may vanish.", "r²SCAN puts the filled 5f levels of uranium too high and the empty ones too low, so the real gap may be much wider than r²SCAN's.", "With spin–orbit coupling a gap in r²SCAN+rVV10 is usually too narrow, so it needn't be nearer the real one than the gap without.", "r²SCAN+rVV10 can choose the wrong magnetic order, or give one to a crystal that really has none."], "caution": "Some of these results are doubtful; see the notes after them.", "values": {"electron_mass_mₑ": 5.7, "electron_masses_by_direction_mₑ": {"along b": 3.2, "along a": 4.6, "normal to the ab plane": "over 50"}, "electron_density_of_states_mass_mₑ": 5.5, "effective_density_of_conduction_states_at_300_K_per_cm3": 3.2e+20, "conduction_bottom_at": "zone-boundary point k = (0.5, 0.5, −0.5)", "distance_to_the_next_conduction_band_of_its_spin_eV": 0.0, "distance_to_the_conduction_bottom_of_the_other_spin_eV": 0.95, "hole_mass_mₑ": 1.1, "hole_masses_by_direction_mₑ": {"along a": 0.6, "along b": 1.0, "normal to the ab plane": "over 50"}, "hole_density_of_states_mass_mₑ": 1.6, "effective_density_of_valence_states_at_300_K_per_cm3": 4.9e+19, "valence_top_at": "zone-boundary point k = (0.5, 0.5, 0)", "distance_to_the_next_valence_band_of_its_spin_eV": 0.6, "distance_to_the_valence_top_of_the_other_spin_eV": 1.11}, "structure": {"cell": {"a": 6.848, "b": 11.991, "c": 8.403, "beta": 104.14}, "sites": [["Cs", "4g", 0, 0.1579, 0], ["Ag", "2c", 0, 0, 0.5], ["U", "4h", 0, 0.3344, 0.5], ["S", "4i", 0.2994, 0, 0.3192], ["S", "8j", 0.2317, 0.1791, 0.6801]], "relaxed_in": "r²SCAN+rVV10", "starting_structure": "a calculated one from the Alexandria database"}, "ground_state": {"method": "r²SCAN+rVV10", "program": "dft", "energy_above_hull_meV_per_atom": 43, "magnetic_order": "ferromagnetic", "kind_of_order_is_decided_in_this_method": false}, "notes_on_the_results": {"notes": ["Spin–orbit coupling, which is left out, takes much of r²SCAN+rVV10's gap, so the real masses may be far from these, and even several times lighter.", "The conduction band comes within 0.02 eV of its bottom at the zone-boundary point k = (0.5, 0.5, 0) too.", "Electrons, whose edge lies at the zone-boundary point k = (0.5, 0.5, −0.5): 3.24 mₑ along b, 4.63 along a and 330 normal to the ab plane, with a harmonic mean of 5.68. Their band comes within 0.02 eV of that edge at the zone-boundary point k = (0.5, 0.5, 0), where the gap counts as direct. Their density-of-states mass, that of one band with both spins which would hold as many carriers as all their valleys do, is 5.50 mₑ. At the edge's own wavevector, the next band of its spin lies 0.06 eV higher. Among the states within 0.1 eV of the edge, that vertical distance falls to zero. The other spin's edge lies about 0.95 eV higher.", "Holes, whose edge lies at the zone-boundary point k = (0.5, 0.5, 0): 0.60 mₑ along a, 1.01 along b and 680 normal to the ab plane, with a harmonic mean of 1.13. Their density-of-states mass, that of one band with both spins which would hold as many carriers as all their valleys do, is 1.56 mₑ. At the edge's own wavevector, the next band of its spin lies 0.71 eV lower. Among the states within 0.1 eV of the edge, that vertical distance falls to about 0.60 eV. The other spin's edge lies about 1.11 eV lower.", "The gap of these bands, 0.15 eV, is well under HSE06's, 0.53, so their edges may be other states than the real ones, or have other shapes.", "The remaining notes are on the crystal's structure and ground state.", "The magnetic order is undecided, since an order that lay near or below parallel spins in rougher runs has no final run on this structure.", "A distortion to a lower symmetry shifts atoms by up to 0.01 Å, which is averaged out in the structure that is given."], "on_the_method": {"known_error": "We have no test on magnets or on bands as narrow as its electrons', whose masses depend strongly on the functional, and whose real carriers often hop as small polarons."}}, "run_times": {"this_property": ["r²SCAN+rVV10 single point with band energies, 6 runs (11 atoms, 140 k-points, spin-polarised): from 43 s (bands at 86 k-points) to 94 s (bands at 320 k-points) on 16 vCPUs (Intel Xeon), summing to 6.0 min.", "BoltzTraP2, band interpolation and Boltzmann transport (11 atoms, 4 bands, 618 irreducible k-points): 8 s on 4 vCPUs (AMD EPYC).", "Together these used 97 vCPU-minutes."]}}